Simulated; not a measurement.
{"formula": "TiAg", "space_group": "P4/nmm", "property": "relaxed structure and ground state", "method": {"name": "B3LYP", "program": "dft", "in_general": "The crystal is relaxed with density functional theory in a plane-wave PAW code, using B3LYP, a hybrid functional that was fitted to molecules, with a fifth of exact exchange, with spin. DFT starts from a learned potential's guess (PET-MAD or PET-OMat) where that lies near the starting structure, and from the starting structure too where the guess goes far. A few collinear magnetic orders are tried wherever a moment survives, and the relaxation keeps the starting symmetry unless such an order lowers it. All this is at 0 K, for perfectly ordered crystals, without zero-point energy, spin–orbit coupling, a Hubbard U or long-range dispersion forces. Here r²SCAN relaxes each crystal first and searches its magnetic orders. B3LYP then relaxes it again on a coarser k-mesh, and its energy is corrected to the usual mesh by the change that r²SCAN shows between the two. In HSE06, where we tested it, that leaves an error of about 2 meV per atom in an insulator, and up to 20 in a metal. Where both functionals give a crystal no moments and a gap of over 0.15 eV, and r²SCAN shows that the coarser mesh displaces its structure, that is corrected in the same way."}, "notes": ["B3LYP began from r²SCAN's result, and ran on a coarser k-mesh. Its energy is corrected to the usual mesh by the change that r²SCAN shows between the two, which in a metal leaves it uncertain by 5 to 20 meV per atom."], "structure": {"origin_choice": 2, "cell": {"a": 2.942, "c": 8.304}, "sites": [["Ti", "2c", 0.25, 0.25, 0.1108], ["Ag", "2c", 0.25, 0.25, 0.6312]], "relaxed_in": "B3LYP", "starting_structure": "a calculated one from the Materials Project", "before_relaxation": {"space_group": "P4/nmm", "origin_choice": 2, "cell": {"a": 2.904, "c": 8.133}, "sites": [["Ti", "2c", 0.25, 0.25, 0.1165], ["Ag", "2c", 0.25, 0.25, 0.6267]]}}, "values": {"volume_Å3_per_atom": 17.97, "density_g_per_cm3": 7.2, "formation_energy_eV_per_atom": -0.062, "band_gap_eV": 0.0, "magnetic_order": "none"}, "notes_on_the_results": {"notes": ["Relaxed TiAg: space group P4/nmm, 4 atoms in the primitive cell, 17.97 Å³ per atom, 7.20 g/cm³", "Neighbours: Ti has 8 Ti (4 at 2.78 and 4 at 2.94 Å) and 4 Ag at 2.99 Å [cuboctahedron]. Ag has 8 Ag (4 at 2.94 and 4 at 3.01 Å) and 4 Ti at 2.99 Å [cuboctahedron].", "Formation energy: −0.062 eV per atom, from ω-Ti (space group P6/mmm, ferrimagnetic in the lowest state that our search found in B3LYP, unlike the real metal; B3LYP puts this form 15 meV per atom lower than hcp Ti) and fcc Ag (space group Fm-3m).", "Magnetism: no moments. No lower state with moments came from a search in r²SCAN, or from a start with high spins in B3LYP.", "r²SCAN had relaxed the crystal to 17.13 Å³ per atom.", "Band gap (B3LYP): none, so it is a metal."]}, "run_times": {"this_calculation": ["r²SCAN single point, 6 runs (4 atoms): from 5 s (432 k-points, light settings) to 12 s (2,890 k-points) on 4 vCPUs (AMD EPYC), summing to 42 s.", "r²SCAN relaxation (4 atoms, 588 k-points, 6 steps): 11 s on 4 vCPUs (AMD EPYC).", "r²SCAN relaxation (4 atoms, 3,072 k-points, 6 steps): 14 s on 16 vCPUs (AMD EPYC).", "B3LYP single point, 3 runs (4 atoms, 432 k-points): from 59 s to 4.5 min (spin-polarised) on 16 vCPUs, summing to 6.5 min.", "B3LYP relaxation (4 atoms, 432 k-points, 5 steps): 4.0 min on 16 vCPUs (AMD EPYC).", "Together these used 2.9 vCPU-hours."]}}